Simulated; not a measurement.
{"material": "amorphous C₅₄Si₄₆ at 2.598 g/cm³", "family": "covalent amorphous films", "design": {"base": "C", "second": "Si", "second_percent": 46, "third": null, "third_percent": 0, "fourth": null, "fourth_percent": 0, "packing": 99}, "nominal_atomic_percent": {"C": 54.0, "Si": 46.0}, "method": "One cell of this glass, which learned potentials quenched from the melt and DFT then relaxed. One cell's values scatter about the glass's. Springs hindered gas molecules from forming while it was hot, and where there is Si they also hinder any O from bonding to C or H. The density is an input. So fast a quench leaves far more dangling bonds than a real film has, and the composition may really crystallise or unmix. VASP then calculated the cells in r²SCAN+rVV10 at one k-point, without spin. A cell counts as relaxed if no force is over 0.15 eV/Å. A learned potential proposes how the ions follow a strain or a field, and directions in which it slides are pinned. That can leave one cell's modulus a fifth too high. The moduli are Voigt's averages, an upper bound. Neighbours are counted within 0.4 Å of the sum of their covalent radii but not across four-membered rings, and their means are over the atoms other than hydrogen. The mean bond length averages each kind of bond's median, and leaves out bonds to hydrogen. The formation energy is from the elements' crystals and molecules, whose runs had their own cutoff and k-meshes, with no correction. The electrons' responses are plain r²SCAN's. The spectrum is of independent electrons on a finer mesh, with the empty bands raised by HSE06's shift. The index is at 633 nm, from ε∞ in a finite field, with that spectrum's dispersion. A defect's absorption can pull a cell's index below √ε∞.", "check_against_measurements": {"summary": "Against measurements on deposited films, at their measured densities, this method's mean error, and its root-mean-square error in a change, were: Young's modulus 15% high and 31% (9 cases, and 4 with no value); index 31% high and 76% (10 cases, and 7 with no value); dielectric constant κ 4% low and 23% (13 cases, and 1 with no value). Over amorphous materials of all sorts, they were 1% high and 2% for 50 bond lengths, and 1% high and 13% for 53 coordination numbers. The index did no better than predicting no change. No formation energy or thermal conductivity was compared.", "properties": {"Young's modulus": {"bar": "missed, with an error in a change of 31%, against a bar of 22% and 143% for predicting no change", "least_change_taken_as_resolved": "37%"}, "dielectric constant κ": {"bar": "missed, with an error in a change of 23%, against a bar of 15% and 40% for predicting no change", "least_change_taken_as_resolved": "27%"}, "mean bond length": {"bar": "missed, with an error in a change of 2.7% among films, against a bar of 2% and 22% for predicting no change", "least_change_taken_as_resolved": "4%"}, "mean coordination number": {"bar": "missed, with an error in a change of 13% (15% among films), against a bar of 10% and 69% for predicting no change", "least_change_taken_as_resolved": "17%"}}, "failed": {"refractive index": "an error in a change of 76%, against a bar of 3.5% and 18% for predicting no change"}}, "atoms_in_the_cell": {"C": 54, "Si": 46}, "density_g_per_cm3": 2.598, "youngs_modulus_gpa": 247.698, "mean_coordination": 3.86, "mean_bond_length_angstrom": 1.906, "formation_energy_ev_per_atom": 0.247, "pressure_gpa": -12.979, "static_dielectric_constant": 11.574, "refractive_index": 2.908, "bulk_modulus_gpa": 108.868, "shear_modulus_gpa": 110.501, "electronic_dielectric_constant": 7.199, "hse06_gap_between_levels_at_gamma_ev": 1.819, "failures": [], "structure_from_the_learned_potential": {"cubic_cell_side_angstrom": 10.744, "positions_angstrom": {"C": [[1.567, 9.098, 1.681], [7.529, 2.612, 1.377], [7.315, 7.354, 4.325], [6.494, 6.501, 7.693], [1.009, 5.446, 8.64], [1.696, 1.805, 5.567], [4.537, 5.324, 5.033], [7.751, 3.342, 4.207], [1.901, 4.877, 5.836], [3.638, 0.081, 7.282], [2.159, 7.164, 3.837], [10.124, 0.57, 7.172], [10.521, 7.716, 10.345], [0.487, 9.752, 4.445], [2.391, 8.143, 9.728], [10.492, 7.082, 6.067], [4.525, 3.013, 6.974], [7.223, 3.61, 5.454], [6.652, 10.368, 3.128], [0.053, 3.149, 0.913], [4.464, 9.918, 0.988], [10.032, 7.789, 2.782], [0.376, 0.147, 10.173], [9.172, 3.335, 3.746], [3.503, 10.205, 3.961], [8.561, 9.33, 9.078], [5.926, 4.955, 10.515], [1.959, 2.328, 8.576], [6.365, 0.37, 7.115], [5.063, 10.136, 6.986], [10.121, 3.746, 7.223], [1.204, 6.005, 1.038], [8.765, 5.576, 1.543], [0.207, 8.236, 7.161], [2.045, 1.148, 2.336], [9.645, 0.124, 1.668], [7.127, 7.825, 1.191], [3.993, 7.058, 1.493], [5.844, 10.575, 5.762], [2.483, 10.241, 7.739], [4.236, 4.234, 7.983], [7.686, 6.167, 7.117], [2.21, 4.022, 3.176], [4.944, 2.38, 3.625], [5.93, 5.067, 2.431], [8.502, 9.249, 6.017], [10.233, 3.002, 4.532], [5.156, 1.86, 9.702], [3.283, 3.706, 0.715], [4.76, 7.658, 2.886], [7.288, 10.714, 0.151], [7.077, 3.442, 8.464], [5.459, 8.822, 9.513], [3.592, 7.48, 6.939]], "Si": [[3.285, 2.674, 2.482], [3.57, 8.331, 4.278], [0.462, 7.727, 4.356], [6.473, 3.293, 2.807], [5.813, 8.986, 2.081], [1.019, 0.635, 8.482], [2.982, 10.295, 2.075], [10.634, 9.539, 2.628], [6.612, 3.088, 10.377], [9.863, 8.129, 8.743], [7.008, 5.872, 1.019], [2.995, 1.902, 6.954], [4.055, 8.364, 10.689], [5.244, 3.571, 5.291], [7.117, 9.411, 4.757], [1.859, 0.381, 4.292], [5.216, 8.232, 7.71], [9.225, 10.518, 10.504], [1.278, 6.587, 9.982], [8.189, 4.159, 7.129], [8.207, 10.369, 7.509], [10.228, 6.707, 1.182], [10.32, 9.782, 6.086], [1.532, 4.226, 1.389], [0.585, 3.706, 8.757], [5.187, 0.493, 4.099], [5.884, 2.057, 7.915], [8.52, 7.339, 5.884], [1.332, 3.4, 4.669], [1.058, 9.147, 10.646], [7.769, 0.646, 1.803], [0.457, 5.401, 6.851], [10.476, 2.159, 6.209], [2.192, 7.288, 1.972], [2.211, 8.404, 7.818], [5.851, 4.956, 8.657], [9.192, 3.698, 1.8], [0.423, 1.321, 1.125], [5.698, 6.296, 3.845], [3.522, 5.548, 6.701], [5.456, 0.062, 10.366], [3.535, 3.002, 9.614], [8.281, 7.261, 2.689], [4.56, 5.172, 1.091], [2.756, 5.429, 4.288], [7.17, 8.873, 10.333]]}}, "structure_relaxed_by_dft": {"cubic_cell_side_angstrom": 10.744, "positions_angstrom": {"C": [[1.563, 9.109, 1.694], [7.528, 2.61, 1.368], [7.306, 7.363, 4.319], [6.497, 6.503, 7.679], [0.97, 5.474, 8.652], [1.673, 1.798, 5.574], [4.535, 5.319, 5.026], [7.749, 3.306, 4.201], [1.899, 4.882, 5.834], [3.636, 0.072, 7.283], [2.164, 7.172, 3.839], [10.094, 0.567, 7.188], [10.536, 7.732, 10.352], [0.488, 9.759, 4.451], [2.409, 8.148, 9.74], [10.489, 7.091, 6.058], [4.512, 3.008, 6.965], [7.23, 3.592, 5.453], [6.663, 10.375, 3.123], [0.052, 3.149, 0.925], [4.471, 9.926, 0.989], [10.034, 7.791, 2.788], [0.386, 0.15, 10.182], [9.159, 3.336, 3.751], [3.507, 10.213, 3.968], [8.557, 9.305, 9.055], [5.923, 4.96, 10.507], [1.965, 2.334, 8.582], [6.362, 0.355, 7.123], [5.062, 10.125, 6.988], [10.128, 3.735, 7.245], [1.201, 6.007, 1.053], [8.763, 5.596, 1.544], [0.218, 8.237, 7.164], [2.045, 1.152, 2.347], [9.648, 0.122, 1.665], [7.133, 7.828, 1.191], [4.004, 7.076, 1.505], [5.835, 10.562, 5.758], [2.471, 10.227, 7.722], [4.221, 4.225, 7.995], [7.697, 6.148, 7.103], [2.207, 4.037, 3.179], [4.939, 2.381, 3.613], [5.935, 5.072, 2.426], [8.491, 9.246, 6.01], [10.221, 3.007, 4.551], [5.153, 1.847, 9.704], [3.283, 3.702, 0.717], [4.759, 7.66, 2.886], [7.305, 10.71, 0.138], [7.071, 3.428, 8.469], [5.474, 8.82, 9.509], [3.602, 7.452, 6.952]], "Si": [[3.285, 2.68, 2.489], [3.568, 8.343, 4.272], [0.472, 7.746, 4.355], [6.464, 3.293, 2.791], [5.817, 8.985, 2.08], [1.014, 0.641, 8.473], [2.986, 10.301, 2.078], [10.637, 9.548, 2.628], [6.613, 3.09, 10.37], [9.888, 8.144, 8.747], [7.003, 5.864, 1.02], [2.985, 1.891, 6.955], [4.073, 8.372, 10.689], [5.238, 3.568, 5.28], [7.121, 9.396, 4.736], [1.855, 0.388, 4.288], [5.226, 8.219, 7.704], [9.223, 10.509, 10.521], [1.281, 6.605, 10.0], [8.188, 4.152, 7.124], [8.202, 10.372, 7.501], [10.232, 6.719, 1.187], [10.315, 9.775, 6.093], [1.531, 4.227, 1.397], [0.595, 3.713, 8.735], [5.183, 0.497, 4.089], [5.866, 2.053, 7.912], [8.512, 7.337, 5.877], [1.352, 3.415, 4.691], [1.075, 9.154, 10.658], [7.77, 0.649, 1.799], [0.455, 5.425, 6.856], [10.479, 2.146, 6.217], [2.194, 7.3, 1.976], [2.221, 8.385, 7.825], [5.852, 4.95, 8.648], [9.189, 3.713, 1.802], [0.434, 1.318, 1.12], [5.696, 6.294, 3.845], [3.521, 5.526, 6.705], [5.459, 0.054, 10.345], [3.545, 3.011, 9.613], [8.281, 7.259, 2.693], [4.55, 5.172, 1.098], [2.757, 5.44, 4.284], [7.186, 8.862, 10.319]]}}, "run_times": ["melt and quenches on learned NEPs in LAMMPS, and an anneal on PET-MAD-S 1.6, 6 runs (100 atoms): 3,178 to 3,315 s each on 4 vCPUs (Intel Xeon).", "r²SCAN+rVV10 relaxation in VASP, 6 runs (100 atoms): 334 to 1,867 s each on 16 vCPUs (AMD EPYC, Intel Xeon).", "r²SCAN response to a field in VASP, with no result, 2 runs: 43 to 71 s each on 16 vCPUs (AMD EPYC, Intel Xeon).", "r²SCAN+rVV10 elastic constants in VASP, 6 runs (100 atoms): 534 to 1,924 s each on 16 vCPUs (AMD EPYC, Intel Xeon).", "HSE06 levels in VASP, 4 runs (100 atoms): 102 to 318 s each on 16 vCPUs (AMD EPYC, Intel Xeon).", "r²SCAN optical spectrum in VASP, 4 runs (100 atoms): 310 to 461 s each on 16 vCPUs (AMD EPYC, Intel Xeon).", "r²SCAN response to a field in VASP, 2 runs (100 atoms): 782 to 1,085 s each on 16 vCPUs (AMD EPYC).", "r²SCAN+rVV10 force constants in VASP, 2 runs (100 atoms): 481 to 729 s each on 16 vCPUs (AMD EPYC)."]}